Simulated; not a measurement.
{"material": "amorphous Al₉₅Si₅ oxynitride with 23% N", "nominal_atomic_percent": {"Al": 40.12, "N": 13.29, "O": 44.48, "Si": 2.11}, "how_its_cells_were_made": "The learned potential PET-MAD-S 1.6 cooled 6 melts of about 98 atoms (starting temperature 3500 to 4300 K) at 78 to 94 K/ps, with its pressure corrected to DFT's, to 45% of their starting temperature, and then to 300 K in a few ps. VASP, in r²SCAN+rVV10 without spin, then relaxed each glass's atoms and volume at 0 K. Springs kept the hot anions from pairing. So fast a quench leaves more disorder than a real glass has, and the composition may really crystallise or unmix.", "cell": "Number 1 of 6. One cell's values scatter about the glass's.", "atoms_in_the_cell": {"Al": 39, "N": 13, "O": 43, "Si": 2}, "structure": {"method": "A learned potential's quench, last relaxed in r²SCAN+rVV10 by our DFT code.", "cubic_cell_side_angstrom": 10.157, "positions_angstrom": {"Al": [[5.57, 3.6, 9.77], [7.76, 7.92, 1.71], [7.19, 5.21, 7.09], [4.82, 0.75, 3.12], [8.78, 2.83, 3.54], [9.6, 8.49, 6.99], [4.81, 3.54, 6.8], [5.65, 0.91, 8.4], [3.17, 9.04, 8.57], [6.55, 6.75, 9.69], [8.14, 7.34, 4.33], [1.84, 2.59, 6.63], [3.13, 2.91, 1.62], [9.39, 5.19, 5.27], [0.76, 0.76, 8.33], [6.78, 1.42, 5.57], [2.2, 8.11, 5.7], [9.06, 5.62, 9.99], [7.65, 0.17, 3.39], [3.5, 5.82, 2.59], [0.46, 5.4, 2.98], [4.8, 9.62, 5.71], [6.95, 8.65, 7.1], [5.58, 9.93, 0.63], [1.24, 4.17, 0.13], [2.17, 0.76, 3.92], [5.25, 7.04, 4.12], [9.92, 1.26, 5.81], [3.19, 5.1, 5.02], [4.56, 6.92, 7.16], [1.1, 6.1, 7.9], [0.34, 1.46, 1.11], [8.4, 9.91, 9.62], [3.16, 8.34, 2.04], [0.57, 8.23, 0.15], [0.38, 9.01, 2.98], [3.45, 1.79, 9.38], [6.35, 4.36, 4.3], [3.55, 5.93, 9.92]], "N": [[4.73, 5.24, 3.96], [6.15, 0.19, 6.83], [8.68, 8.84, 3.16], [4.28, 0.08, 9.39], [6.48, 0.94, 2.01], [1.79, 2.41, 0.45], [8.46, 1.4, 4.72], [1.38, 8.09, 1.76], [7.18, 3.46, 3.01], [4.93, 2.63, 8.32], [0.12, 2.31, 7.3], [7.56, 5.51, 5.27], [0.08, 4.98, 6.85]], "O": [[0.15, 10.04, 6.83], [6.39, 8.32, 0.58], [9.79, 4.08, 9.32], [3.39, 1.97, 3.05], [8.38, 8.91, 8.19], [7.86, 6.34, 0.88], [0.91, 7.55, 6.83], [4.48, 2.59, 0.6], [7.78, 5.89, 8.63], [6.11, 0.17, 4.36], [1.47, 9.31, 9.11], [7.12, 3.23, 0.26], [8.23, 8.14, 5.92], [5.95, 7.6, 8.13], [5.42, 7.88, 5.7], [2.09, 5.33, 3.65], [3.44, 7.24, 8.64], [9.07, 8.76, 0.59], [0.91, 0.6, 2.58], [1.36, 1.74, 5.13], [3.74, 0.17, 4.53], [4.26, 9.7, 1.92], [2.18, 5.07, 9.03], [3.37, 9.04, 6.76], [3.65, 7.57, 3.58], [3.82, 6.93, 1.19], [0.17, 6.79, 9.3], [3.13, 3.7, 6.14], [9.78, 0.88, 9.72], [7.89, 3.58, 7.37], [2.97, 4.65, 1.3], [0.2, 5.09, 1.29], [9.76, 6.52, 4.07], [6.87, 0.53, 9.6], [8.97, 2.08, 1.88], [2.4, 1.5, 7.94], [3.08, 6.51, 6.07], [5.26, 5.37, 9.78], [1.41, 9.13, 4.47], [9.95, 4.02, 4.0], [5.86, 2.95, 5.48], [6.71, 7.32, 3.22], [5.34, 5.23, 7.01]], "Si": [[9.48, 3.71, 7.73], [7.24, 2.46, 1.66]]}}, "density": {"method": "The volume that VASP's r²SCAN+rVV10 gave after the learned potential's quench.", "known_error": "It was 4% from the measured density (root mean square) in 45 oxide glasses and dense films.", "g_per_cm3": 3.14}, "thermal_conductivity": {"method": "Calculated by the harmonic theory of Allen and Feldman, in r²SCAN+rVV10 without spin, by our plane-wave PAW DFT code. That relaxed the cell's atoms again at its volume, to 0.003 eV/Å, and found its force constants by perturbation theory, at 500 eV and Γ. They were interpolated to 4×4×4 wavevectors, with the long-ranged forces of the Born charges. A mode's diffusivity sums its couplings to the others by the heat flux, and we gave that sum's delta function a Gaussian's standard deviation of 1.6 meV, which is four spacings of the lower half of the modes. The modes have Bose–Einstein statistics, and the structure is frozen at every temperature. Anharmonicity, the long free paths of sound waves, any electrons' heat and a film's interfaces are left out.", "known_error": "It usually reads low, and it failed its check on films. For about 55 bulk oxide glasses at room temperature, it gave a median 0.8 of the measured value, and 0.65 to 1.1 for eight in ten. About a quarter of those were measured as diffusivities, which we multiplied by our own heat capacities. For 19 oxide and nitride films the median was 0.8 too, but that range was 0.5 to 1.6, and it predicted the changes between one laboratory's films no better than assuming none. In–Zn and In–Ga–Zn oxides read 0.45 to 0.75, and no oxide of Hf or Zr could be checked. Other temperatures are nearly unchecked, and the cold values can be much lower still, as Si₃N₄'s was at 100 K.", "cautions": ["Some of these results are doubtful; see the notes after them."], "at_300_k_w_per_m_k": 1.54, "along_x_y_and_z_at_300_k_w_per_m_k": [1.61, 1.35, 1.65], "by_temperature_w_per_m_k": {"100 K": 0.578, "150 K": 0.921, "200 K": 1.19, "250 K": 1.39, "300 K": 1.54, "400 K": 1.73, "500 K": 1.84, "600 K": 1.91}, "notes_on_the_results": {"cautions": ["In this cell, halving or doubling the Gaussian changes the value at 100 K by 13%."]}}, "dielectric_response": {"method": "Perturbation theory in r²SCAN+rVV10 by our DFT code, on a shifted 2×2×2 mesh, with the ions' part from the harmonic modes at Γ. One soft mode can dominate that part in a cell.", "known_error": "These weren't themselves checked against measurements. In 356 oxide cells both constants were a median 2% above those of a method in VASP, whose static constant erred by about 25% against measured oxides. That one was 1.6 to 1.8 times too high for five of nine films with much La or Zr, and only 0.4 to 0.6 of the four highest measured constants, those of Nb₂O₅, SrTa₂O₆, LaLuO₃ and a bismuth borate.", "electronic_dielectric_constant": 3.15, "static_dielectric_constant": 8.27, "mean_born_charges_e": {"Al": 2.71, "N": -2.19, "O": -1.94, "Si": 2.99}}, "run_times": ["r²SCAN+rVV10 relaxation, perturbation theory with a field and Allen–Feldman sums in our DFT code (97 atoms): 275 s on 16 vCPUs (AMD EPYC)."]}